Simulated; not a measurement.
{"material": "amorphous Si₉₅H₅ at 2.312 g/cm³", "nominal_atomic_percent": {"H": 5.0, "Si": 95.0}, "how_its_cells_were_made": "Learned potentials (NEPs) cooled 6 melts of about 104 atoms (starting temperature 1900 to 2200 K) at 4.1 to 300 K/ps, at the stated density. Of several coolings of each, the amorphous one of lowest energy was annealed by the learned potential PET-MAD. The amorphous ones were 5 from NEP89 and 1 from the NEP fitted to PBEsol. VASP, in r²SCAN+rVV10 without spin, then relaxed each glass's atoms at 0 K. Springs hindered gas molecules from forming while it was hot. The density is an input. So fast a quench leaves far more dangling bonds than a real film has, and the composition may really crystallise or unmix.", "cell": "Number 2 of 6. One cell's values scatter about the glass's.", "atoms_in_the_cell": {"H": 4, "Si": 98}, "structure": {"method": "A learned potential's quench, last relaxed in r²SCAN+rVV10 by our DFT code.", "cubic_cell_side_angstrom": 12.556, "positions_angstrom": {"H": [[7.12, 4.24, 0.06], [1.18, 0.75, 10.05], [4.58, 3.49, 0.2], [12.04, 0.13, 1.99]], "Si": [[4.22, 9.15, 3.36], [2.17, 8.81, 8.04], [3.41, 7.15, 7.01], [10.41, 0.11, 4.87], [4.4, 11.74, 8.5], [12.01, 3.4, 4.21], [9.38, 5.84, 10.69], [12.07, 8.89, 10.75], [0.09, 8.3, 7.24], [12.55, 5.95, 6.87], [6.07, 6.95, 11.76], [5.56, 5.96, 4.47], [9.07, 11.64, 10.35], [7.93, 1.13, 10.61], [9.19, 8.62, 8.12], [5.39, 7.65, 8.18], [3.48, 11.79, 10.65], [7.81, 9.82, 9.58], [2.07, 1.61, 7.17], [0.97, 2.15, 9.06], [12.4, 5.73, 4.52], [11.33, 1.45, 9.2], [10.81, 11.76, 8.77], [10.82, 4.87, 8.04], [3.92, 6.41, 12.4], [2.41, 4.09, 9.42], [10.23, 2.44, 5.42], [6.15, 4.83, 2.5], [1.23, 12.25, 11.36], [1.74, 8.21, 10.4], [7.99, 12.35, 1.21], [0.9, 7.64, 1.62], [11.09, 2.92, 2.12], [2.13, 1.28, 0.25], [6.21, 9.08, 6.5], [1.76, 6.26, 3.32], [7.28, 7.81, 1.02], [9.19, 8.97, 0.46], [6.47, 4.55, 6.11], [6.54, 10.91, 8.0], [7.23, 11.16, 3.08], [2.59, 8.33, 0.11], [11.64, 9.31, 5.43], [11.28, 9.45, 8.7], [2.17, 5.19, 7.36], [3.06, 0.81, 3.87], [9.4, 9.74, 6.06], [2.57, 12.22, 1.9], [1.77, 2.8, 3.95], [4.96, 2.8, 6.15], [2.22, 5.91, 10.87], [7.3, 4.99, 11.33], [7.12, 7.72, 4.79], [10.0, 2.68, 7.72], [8.18, 5.92, 2.07], [7.41, 0.22, 6.97], [2.74, 3.49, 5.93], [6.18, 12.18, 4.95], [11.23, 2.25, 11.37], [4.66, 10.36, 5.31], [2.14, 4.22, 2.18], [12.04, 10.74, 12.16], [10.33, 9.13, 2.47], [12.46, 11.54, 4.86], [12.42, 9.72, 1.7], [9.55, 11.91, 6.85], [3.54, 7.16, 4.56], [11.19, 4.41, 10.33], [5.06, 10.56, 11.85], [9.31, 10.72, 3.91], [6.46, 3.92, 9.44], [10.9, 7.47, 4.03], [7.14, 2.85, 3.18], [8.41, 3.94, 4.89], [9.01, 6.33, 8.42], [9.68, 11.17, 12.51], [9.93, 4.67, 1.08], [11.69, 6.29, 0.75], [7.76, 2.14, 8.47], [9.13, 2.63, 12.23], [4.18, 1.33, 11.59], [3.64, 10.15, 1.23], [6.48, 8.94, 2.9], [6.77, 5.75, 8.05], [4.24, 4.55, 1.2], [8.89, 6.28, 4.3], [1.89, 12.35, 5.77], [0.44, 11.71, 2.63], [4.3, 1.44, 7.93], [0.34, 4.97, 11.84], [0.52, 3.03, 0.63], [6.28, 0.14, 12.03], [3.04, 10.71, 6.95], [5.31, 1.6, 4.19], [8.89, 1.84, 1.85], [10.51, 7.54, 11.8], [5.88, 8.76, 10.36], [4.39, 2.86, 9.78]]}}, "density": {"method": "It's an input.", "g_per_cm3": 2.31}, "pressure": {"method": "The static pressure at that density, in r²SCAN+rVV10 by our DFT code.", "known_error": "It was within 1.5 GPa of VASP's in 19 films. It depends on the quench, and isn't a prediction of a deposited film's stress.", "gpa": 1.1}, "thermal_conductivity": {"method": "Calculated by the harmonic theory of Allen and Feldman, in r²SCAN+rVV10 without spin, by our plane-wave PAW DFT code. That relaxed the cell's atoms again at its volume, to 0.003 eV/Å, and found its force constants by perturbation theory, at 500 eV and the k-point (¼, ¼, ¼). They were interpolated to 4×4×4 wavevectors. The long-ranged forces of the Born charges are left out in this cell, where the filled and empty levels at that k-point, which may be a defect's, lie within 0.5 eV, and the levels there are smeared by 0.05 eV. A mode's diffusivity sums its couplings to the others by the heat flux, and we gave that sum's delta function a Gaussian's standard deviation of 1.1 meV, which is four spacings of the lower half of the modes. The modes have Bose–Einstein statistics, and the structure is frozen at every temperature. Anharmonicity, the long free paths of sound waves, any electrons' heat and a film's interfaces are left out.", "known_error": "It failed its check, and can read far too low. For 17 films of silicon nitride, silicon and carbon at room temperature, it gave a median 0.7 of the measured value, and 0.4 to 1.0 for eight in ten. It told them apart no better than one constant does. Hydrogenated silicon came out at a third of the measured value, and a bulk diamond-like carbon at under a tenth. Three carbon films read 0.8 to 1.5 at room temperature, and 0.4 to 0.9 at 100 K.", "cautions": ["Some of these results are doubtful; see the notes after them."], "at_300_k_w_per_m_k": 0.765, "along_x_y_and_z_at_300_k_w_per_m_k": [0.78, 0.791, 0.722], "by_temperature_w_per_m_k": {"100 K": 0.46, "150 K": 0.604, "200 K": 0.686, "250 K": 0.734, "300 K": 0.765, "400 K": 0.798, "500 K": 0.815, "600 K": 0.824}, "notes_on_the_results": {"cautions": ["In this cell, halving or doubling the Gaussian changes the value at 300 K by 11%.", "In this cell, halving or doubling the Gaussian changes the value at 100 K by 16%."]}}, "run_times": ["r²SCAN+rVV10 relaxation, perturbation theory and Allen–Feldman sums in our DFT code (102 atoms): 1,681 s on 16 vCPUs (AMD EPYC)."]}